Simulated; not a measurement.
{"formula": "InAl2N3", "space_group": "Cmc2_1", "property": "electronic permittivity and Born charges", "method": {"name": "HSE06 perturbation theory, with the ions held, on the structure from r²SCAN", "program": "dft", "known_error": "In our tests of HSE06 on 19 crystals without moments, the electronic permittivity was typically 2% from the measured one, and at worst 35% too low."}, "notes": ["Those differ slightly, which adds to the error of any difference between the runs, and can by itself fail a check.", "The indices and the reflectance, at normal incidence, hold well below the gap and above the vibrations, and the polarisability is by Clausius and Mossotti's relation. A single permittivity is a mean over directions, and the single index and the reflectance follow from the mean electronic permittivity. The principal indices are listed lowest first, and the birefringence is their spread.", "Tensors have x along a and y in the plane of a and b, and a Born tensor is that of the atom at its site's listed position, with a row for each direction of the field. An element's sites are numbered in the structure's order.", "The structure's stability wasn't tested in HSE06.", "The remaining notes are on the crystal's structure and ground state.", "The gap in r²SCAN is typically 20 to 30% too narrow, by our tests."], "caution": "Some of these results are doubtful; see the notes after them.", "structure": {"cell": {"a": 9.76, "b": 5.612, "c": 5.199}, "sites": [["In", "4a", 0, 0.178, 0], ["Al", "8b", 0.1717, 0.3368, 0.4945], ["N", "4a", 0, 0.2014, 0.5799], ["N", "8b", 0.185, 0.3514, 0.13]], "relaxed_in": "r²SCAN", "starting_structure": "a calculated one from the Materials Project"}, "values": {"electronic_permittivity": 4.88, "refractive_index": 2.21, "principal_refractive_indices": [2.193, 2.199, 2.237], "birefringence": 0.044, "reflectance_below_the_gap": 0.142, "electronic_polarisability_Å3_per_formula_unit": 9.59, "electronic_permittivity_tensor": [[4.81, 0, 0], [0, 4.84, 0], [0, 0, 5.0]], "born_charges_e": [{"site": "In", "mean": 2.91, "tensor": [[2.82, 0, 0], [0, 2.78, 0.11], [0, -0.15, 3.14]]}, {"site": "Al", "mean": 2.57, "tensor": [[2.55, -0.31, 0.17], [0.25, 2.55, 0.11], [-0.2, -0.1, 2.6]]}, {"site": "N1", "mean": -2.72, "tensor": [[-2.76, 0, 0], [0, -2.58, 0.08], [0, 0.05, -2.81]]}, {"site": "N2", "mean": -2.66, "tensor": [[-2.58, 0.15, 0.03], [0.03, -2.65, 0.05], [0.06, 0.05, -2.76]]}]}, "ground_state": {"method": "r²SCAN", "program": "dft", "energy_above_hull_meV_per_atom": 8, "magnetic_order": "none"}, "notes_on_the_results": {"notes": ["The field's k-mesh was a little too coarse. So HSE06's response is corrected by two thirds of the change that r²SCAN shows from that mesh to a converged one, since HSE06's electronic permittivity changed by about that share in our tests. Uncorrected, the mean electronic permittivity is 4.84."]}, "run_times": {"this_property": ["HSE06 single point (12 atoms, 36 k-points): 10 s on 16 vCPUs (AMD EPYC).", "HSE06 DFPT permittivity and Born charges with their ground state (12 atoms, 36 k-points): 5.8 min on 16 vCPUs (AMD EPYC).", "r²SCAN DFPT permittivity and Born charges with their ground state (12 atoms, 36 k-points): 66 s on 4 vCPUs (AMD EPYC).", "r²SCAN DFPT permittivity and Born charges with their ground state (12 atoms, 120 k-points, further k-points of its own for the field's response): 8 s on 16 vCPUs (AMD EPYC).", "Together these used 1.7 vCPU-hours."]}}